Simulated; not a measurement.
{"material": "amorphous SiO₂/largely crystalline HfO₂ with an oxide layer of Yb", "family": "dipole layers between amorphous silica and largely crystalline hafnia", "design": {"dopant": "Yb", "codopant": null, "share": 50}, "added_cations_1e14_per_cm2": {"Yb": 7.26}, "method": "Learned potentials made this structure. NEP89 quenched the two films, and PET-MAD relaxed them, and then, with every mass set to 25 u, melted the middle of the stack at 5000 K, held it at 3200 K for 4.5 ps, cooled it to 1400 K in 9 ps and then to 100 K, and relaxed it. r²SCAN in VASP at 420 eV (PAW, Γ point, dipole correction) then relaxed it for up to 12 steps, towards 0.12 eV/Å. Atoms tagged 0 stayed where the potentials put them, and those tagged 2 moved as one body. A threshold shift is the vacuum step of a blank, which is the same stack with a layer of HfO₂, less this stack's. The learned potential is poor for open 4f shells, so it melted Lu in place of Yb, and only the DFT relaxation tells the two apart. There Yb is trivalent, with its 4f electrons held in the core, so their levels are left out of the gap. Our DFT code has no PAW file of Eu, Gd or Yb with 4f in the core, so VASP calculated these cells. The undoped ones are our DFT code's.", "check_against_measurements": "This method missed its check: for six elements, differences between mean shifts were 0.32 V off, where 0.25 was allowed and predicting no change gives 0.44. That supports a large change's direction, and not its size. The other quantities are unchecked. No measured shift was compared for Yb.", "limits": "There is no silicon channel, gate metal or fixed charge, and the layer was put at the interface by hand. The potentials have no explicit long-range electrostatics. PET-MAD's energies favour large dipoles more than r²SCAN's do, so it probably exaggerates differences between layers. The slab's free faces can set its gap. The melt's height is fixed by an assumed volume for each oxide, which the added thickness mostly repeats.", "note": "This is one small glass. Its step scatters from glass to glass by 0.6 to 1.2 V, depending on the layer, so only the mean of many is a prediction. A state's shares are of its weight inside VASP's PAW spheres, and another division would give other shares.", "zero_of_the_shifts": "The blank only adds HfO₂ to HfO₂, which should shift nothing, yet its vacuum step lies 0.26 ± 0.05 V from that of the stack with no layer, for an unknown cause. So the zero of these shifts is unsure by about that much, and those from the blank were mostly more negative than the measured ones.", "threshold_shift_of_all_cells_V": {"mean": -0.272, "standard_error": 0.088, "cells": 127, "mean_from_the_stack_with_no_layer": -0.004}, "r2SCAN": {"vacuum_step_hafnia_less_silica_eV": -1.314, "slab_gap_eV": 4.16, "highest_filled_state_shares": {"Si": 0.0, "O": 0.9, "Hf": 0.01, "Yb": 0.08}, "lowest_empty_state_shares": {"Si": 0.0, "O": 0.14, "Hf": 0.86, "Yb": 0.0}, "threshold_shift_V": 0.047, "largest_force_left_eV_per_angstrom": 0.312, "dopants": {"Yb": {"effective_coordination_number": 5.15, "oxygen_bond_angstrom": 2.198, "share_of_its_oxygens_on_Si": 0.5, "share_of_its_oxygens_on_Hf": 0.5}}, "Si_O_Si_bridges": 41, "oxygens_on_one_Si": 14, "O_O_bonds": 0}, "structure_from_the_learned_potentials": {"cell_angstrom": [10.5, 10.5, 29.0], "elements": "Si O Si O O O O O O Si O O Si O O O Si O O O Si O O O Si O O O O O Si O Si Si Si Si Si Si O O O O O Si Si O O O Si O O Si O Si Si O O Si O Si O O O O Si O O O O O Si O O O O Hf O O O O Hf O O Hf O Hf Hf O O O O O Hf O Hf O Hf O Hf Hf Hf O Hf O Hf O Hf O Hf O O Hf O O Hf O Hf O O O O O O Hf Hf Hf Hf O O O O Hf O O O O O O O O O Hf O O Yb Yb O O O O Yb O Yb O O O Yb O O Yb O Yb Yb O", "tags": "11010110011110111000000011111010111100011100100100101001100110111001000112222112122212121111211211121212221122211211221112111221122222221111221211111111111111111111", "positions_angstrom": [[0.372, 1.039, 14.705], [0.588, 9.937, 14.812], [9.562, 9.841, 6.416], [9.974, 8.566, 11.751], [8.583, 8.67, 5.808], [5.029, 4.686, 12.547], [5.337, 6.711, 14.083], [3.155, 3.699, 7.971], [9.185, 4.072, 5.711], [2.889, 6.878, 10.695], [5.976, 2.324, 13.007], [1.247, 9.53, 9.902], [8.004, 8.462, 9.46], [2.905, 9.26, 7.704], [3.388, 0.441, 9.521], [6.301, 3.77, 10.455], [2.76, 9.482, 9.288], [1.441, 1.63, 7.406], [7.373, 2.01, 5.89], [2.531, 6.176, 7.421], [7.741, 3.559, 6.342], [5.068, 5.57, 7.7], [2.299, 7.861, 5.48], [6.284, 1.317, 8.162], [6.167, 3.656, 12.084], [1.213, 2.895, 9.651], [9.604, 8.21, 9.255], [7.71, 4.01, 12.684], [5.618, 0.958, 10.74], [8.574, 0.166, 7.433], [8.563, 7.809, 12.167], [7.752, 3.458, 7.998], [3.968, 0.926, 10.948], [7.728, 3.51, 9.625], [9.037, 4.758, 11.943], [6.826, 0.9, 9.674], [7.122, 0.737, 6.906], [2.515, 6.272, 5.803], [0.587, 4.054, 7.426], [3.422, 2.318, 11.523], [10.393, 4.071, 12.36], [3.414, 5.605, 9.834], [2.121, 0.061, 5.502], [1.067, 1.28, 5.838], [5.412, 7.765, 15.311], [4.037, 5.784, 5.326], [10.129, 0.573, 5.503], [1.26, 7.015, 10.573], [3.575, 5.255, 8.255], [0.416, 9.106, 6.928], [8.75, 4.561, 10.323], [7.108, 8.424, 6.507], [4.211, 2.651, 16.573], [5.492, 5.781, 6.14], [1.964, 9.177, 6.377], [7.509, 9.96, 9.782], [8.939, 6.27, 12.498], [1.657, 3.068, 8.143], [7.347, 8.009, 8.066], [4.206, 5.794, 13.357], [7.927, 8.642, 13.365], [6.373, 9.893, 6.347], [3.508, 8.228, 10.034], [3.311, 6.632, 12.262], [0.285, 8.316, 10.369], [0.985, 2.749, 5.128], [1.237, 5.369, 5.255], [8.003, 1.962, 10.074], [6.233, 7.219, 5.874], [6.572, 4.59, 5.814], [0.334, 4.105, 5.826], [7.612, 7.677, 10.826], [5.805, 6.972, 18.286], [2.354, 8.234, 22.051], [0.592, 3.3, 23.866], [4.103, 7.12, 22.338], [5.849, 5.713, 21.852], [0.652, 9.722, 19.072], [2.386, 2.047, 18.451], [7.608, 0.493, 23.803], [5.887, 0.206, 19.744], [4.099, 3.304, 23.864], [0.598, 0.491, 23.809], [4.097, 1.869, 22.34], [9.265, 1.132, 14.454], [0.603, 7.117, 22.344], [9.557, 5.622, 19.77], [7.595, 3.303, 23.862], [6.129, 4.043, 18.757], [0.601, 6.934, 20.215], [2.262, 7.18, 18.27], [4.013, 4.401, 20.207], [9.346, 4.453, 23.439], [4.186, 1.624, 20.2], [5.697, 5.652, 19.8], [2.342, 0.457, 21.854], [9.382, 0.343, 19.692], [3.143, 9.791, 17.289], [4.221, 3.079, 18.575], [2.345, 4.452, 23.439], [2.336, 0.492, 19.674], [5.847, 2.984, 22.044], [7.606, 2.753, 18.149], [4.096, 5.744, 23.806], [0.593, 1.866, 22.337], [4.11, 8.552, 23.866], [4.122, 8.235, 18.377], [7.613, 6.565, 20.125], [5.848, 4.454, 23.433], [7.603, 8.553, 23.864], [5.854, 8.237, 22.043], [2.482, 5.907, 16.382], [0.545, 1.522, 20.228], [9.346, 5.713, 21.858], [2.416, 5.652, 19.738], [3.389, 4.959, 17.931], [9.356, 9.705, 23.435], [9.357, 8.234, 22.051], [4.096, 7.002, 20.176], [7.595, 1.542, 20.174], [8.985, 4.025, 18.754], [0.608, 8.55, 23.872], [5.814, 9.485, 17.984], [7.525, 8.086, 18.097], [0.352, 8.123, 17.835], [7.599, 1.869, 22.333], [5.856, 9.702, 23.434], [7.773, 9.476, 19.595], [3.992, 9.663, 19.821], [5.851, 0.46, 21.852], [7.594, 5.745, 23.811], [7.603, 7.12, 22.338], [4.1, 0.493, 23.808], [2.344, 2.981, 22.054], [9.352, 0.46, 21.848], [2.34, 5.708, 21.856], [1.324, 4.324, 16.373], [9.239, 1.444, 18.069], [7.612, 3.223, 16.295], [3.565, 0.828, 14.794], [0.597, 5.742, 23.816], [2.355, 9.702, 23.44], [9.129, 9.084, 17.101], [9.346, 2.987, 22.046], [7.644, 2.437, 14.451], [2.565, 9.319, 15.309], [3.75, 10.255, 12.036], [4.808, 9.173, 14.772], [9.326, 6.861, 18.172], [6.871, 7.986, 16.009], [5.125, 0.34, 13.428], [1.236, 1.825, 13.578], [0.452, 2.941, 17.92], [6.701, 0.574, 15.124], [5.819, 1.545, 18.236], [0.843, 4.494, 19.421], [8.427, 9.658, 15.114], [1.247, 7.572, 16.07], [3.235, 5.139, 14.527], [2.597, 2.814, 15.194], [0.906, 1.74, 16.08], [4.944, 0.578, 16.493], [1.352, 2.754, 11.642], [4.12, 7.368, 16.29]]}, "structure_after_r2SCAN": {"cell_angstrom": [10.5, 10.5, 29.0], "elements": "Si O Si O O O O O O Si O O Si O O O Si O O O Si O O O Si O O O O O Si O Si Si Si Si Si Si O O O O O Si Si O O O Si O O Si O Si Si O O Si O Si O O O O Si O O O O O Si O O O O Hf O O O O Hf O O Hf O Hf Hf O O O O O Hf O Hf O Hf O Hf Hf Hf O Hf O Hf O Hf O Hf O O Hf O O Hf O Hf O O O O O O Hf Hf Hf Hf O O O O Hf O O O O O O O O O Hf O O Yb Yb O O O O Yb O Yb O O O Yb O O Yb O Yb Yb O", "tags": "11010110011110111000000011111010111100011100100100101001100110111001000112222112122212121111211211121212221122211211221112111221122222221111221211111111111111111111", "positions_angstrom": [[0.733, 1.366, 14.552], [0.962, 10.256, 14.587], [9.562, 9.841, 6.416], [10.008, 8.715, 11.688], [8.583, 8.67, 5.808], [5.121, 4.779, 12.428], [5.717, 6.815, 13.918], [3.155, 3.699, 7.971], [9.185, 4.072, 5.711], [2.987, 6.978, 10.686], [6.191, 2.437, 12.922], [1.306, 9.589, 9.86], [8.06, 8.491, 9.421], [2.905, 9.26, 7.704], [3.486, 0.48, 9.526], [6.385, 3.838, 10.38], [2.824, 9.545, 9.275], [1.441, 1.63, 7.406], [7.373, 2.01, 5.89], [2.531, 6.176, 7.421], [7.741, 3.559, 6.342], [5.068, 5.57, 7.7], [2.299, 7.861, 5.48], [6.284, 1.317, 8.162], [6.272, 3.762, 12.002], [1.23, 2.928, 9.666], [9.661, 8.2, 9.234], [7.781, 4.218, 12.603], [5.726, 0.922, 10.777], [8.574, 0.166, 7.433], [8.59, 7.969, 12.097], [7.752, 3.458, 7.998], [4.045, 1.025, 10.942], [7.821, 3.566, 9.607], [9.112, 4.935, 11.879], [6.903, 0.932, 9.66], [7.122, 0.737, 6.906], [2.515, 6.272, 5.803], [0.587, 4.054, 7.426], [3.642, 2.519, 11.298], [10.447, 4.247, 12.366], [3.406, 5.641, 9.84], [2.121, 0.061, 5.502], [1.067, 1.28, 5.838], [5.825, 7.91, 15.14], [4.037, 5.784, 5.326], [10.129, 0.573, 5.503], [1.35, 7.111, 10.622], [3.575, 5.255, 8.255], [0.416, 9.106, 6.928], [8.842, 4.651, 10.266], [7.108, 8.424, 6.507], [4.651, 2.933, 16.451], [5.492, 5.781, 6.14], [1.964, 9.177, 6.377], [7.615, 10.004, 9.751], [9.022, 6.447, 12.454], [1.657, 3.068, 8.143], [7.347, 8.009, 8.066], [4.487, 5.972, 13.272], [7.94, 8.924, 13.202], [6.373, 9.893, 6.347], [3.611, 8.311, 10.016], [3.515, 6.787, 12.225], [0.347, 8.388, 10.342], [0.985, 2.749, 5.128], [1.237, 5.369, 5.255], [8.072, 2.008, 10.054], [6.233, 7.219, 5.874], [6.572, 4.59, 5.814], [0.334, 4.105, 5.826], [7.63, 7.727, 10.782], [6.253, 7.273, 18.15], [2.802, 8.527, 21.881], [1.039, 3.593, 23.696], [4.551, 7.413, 22.167], [6.297, 6.006, 21.682], [1.089, 10.056, 18.854], [2.832, 2.329, 18.309], [8.055, 0.786, 23.633], [6.315, 0.486, 19.572], [4.547, 3.597, 23.694], [1.046, 0.784, 23.638], [4.545, 2.162, 22.169], [9.615, 1.437, 14.327], [1.051, 7.41, 22.174], [10.019, 5.952, 19.603], [8.043, 3.596, 23.692], [6.557, 4.332, 18.632], [1.069, 7.204, 20.114], [2.646, 7.474, 18.091], [4.45, 4.707, 20.062], [9.794, 4.746, 23.269], [4.626, 1.92, 20.056], [6.124, 5.955, 19.641], [2.79, 0.75, 21.684], [9.816, 0.646, 19.538], [3.609, 9.974, 16.979], [4.662, 3.381, 18.444], [2.793, 4.745, 23.269], [2.764, 0.799, 19.538], [6.295, 3.278, 21.874], [8.036, 3.054, 18.049], [4.544, 6.037, 23.635], [1.041, 2.16, 22.167], [4.557, 8.845, 23.696], [4.544, 8.505, 18.16], [8.062, 6.873, 19.957], [6.296, 4.747, 23.263], [8.051, 8.846, 23.694], [6.302, 8.53, 21.872], [2.87, 6.193, 16.278], [0.976, 1.821, 20.072], [9.794, 6.006, 21.688], [2.845, 5.963, 19.588], [3.816, 5.257, 17.816], [9.804, 9.998, 23.265], [9.805, 8.528, 21.88], [4.524, 7.311, 20.004], [8.038, 1.839, 20.021], [9.41, 4.366, 18.581], [1.056, 8.842, 23.701], [6.253, 9.757, 17.826], [7.959, 8.375, 17.933], [0.784, 8.522, 17.54], [8.046, 2.162, 22.163], [6.304, 9.995, 23.264], [8.225, 9.79, 19.399], [4.393, 9.986, 19.567], [6.298, 0.753, 21.682], [8.042, 6.038, 23.641], [8.051, 7.413, 22.168], [4.548, 0.786, 23.637], [2.792, 3.274, 21.884], [9.8, 0.752, 21.677], [2.787, 6.002, 21.686], [1.758, 4.582, 16.288], [9.669, 1.763, 17.944], [7.97, 3.449, 16.182], [4.027, 1.071, 14.649], [1.045, 6.035, 23.646], [2.802, 9.995, 23.269], [9.516, 9.389, 16.87], [9.793, 3.28, 21.876], [7.927, 2.681, 14.338], [2.979, 9.642, 14.964], [3.82, 10.465, 12.135], [5.169, 9.272, 14.547], [9.834, 7.24, 18.041], [7.279, 8.196, 15.834], [5.599, 0.363, 13.19], [1.604, 2.21, 13.457], [0.878, 3.235, 17.805], [7.078, 0.77, 14.926], [6.255, 1.828, 18.097], [1.272, 4.812, 19.266], [8.793, 9.909, 14.896], [1.698, 7.878, 15.843], [3.556, 5.347, 14.462], [3.04, 3.046, 15.124], [1.294, 2.01, 15.942], [5.369, 0.834, 16.333], [1.68, 3.278, 11.59], [4.596, 7.484, 16.168]]}, "run_times": ["melt and quench of 2 cells with the learned potential PET-MAD, 64 runs (164 atoms): 2,050 to 5,884 s each on 4 vCPUs (AMD EPYC, Intel Xeon).", "r²SCAN relaxation in VASP, 128 runs (164 atoms): 921 to 14,231 s each on 16 vCPUs (AMD EPYC, Intel Xeon).", "HSE06 single point in VASP, 4 runs (164 atoms): 1,206 to 1,840 s each on 16 vCPUs (AMD EPYC)."]}